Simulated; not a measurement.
{"property": "adsorption energy", "adsorbate": "tBuNH2", "adsorbate_name": "tert-butylamine", "adsorbate_formula": "C4H11N", "surface": "TiN(111), with a full layer of NH in the places of the next N", "series": ["Adsorption of ammonia and the primary amines, RNH2, on TiN(111), with a full layer of NH in the places of the next N, changing the group R"], "definition": "The energy of the slab with one adsorbate, less those of the relaxed clean slab and the free adsorbate, so that a negative one means binding. It has no zero-point, thermal or spin–orbit term.", "method": "Plane-wave PAW DFT, with a dipole correction and Gaussian smearing of 0.2 eV, extrapolated to none. r²SCAN+rVV10 relaxed the slabs at a cutoff of 570 eV with a shifted 2×2 mesh, and their energies are single points with a shifted 3×3 mesh. rev-vdW-DF2 and vdW-DF2 each relaxed the lowest structure and its references again, with no search of its own (so a looser form may be lower in it) and with the slab scaled to its own lattice, at 510 eV (570 for vdW-DF2). The free adsorbate is in a box, at Γ with 0.01 eV of smearing, relaxed from a conformer that the learned potential OrbMol chose. The DFT code's cutoffs are the middle of a smooth edge, and its single points have its search for lower electronic states. The slab's runs have no spin.", "slab": "The slab was cut from the bulk crystal, with 7 atomic layers, of which 4 are Ti. The lowest 3 are held at the bulk's places. A held layer of O covers its back. Its cell has 48 Ti, 48 N, 12 H and 12 O, and one adsorbate on one side, which is 1.08 per nm².", "search": "The learned potential PET-MAD with D3 and another learned potential proposed poses from 240 starts and 48 further moves. DFT took a few steps in 10 trials, and went on to relax 4. The search was for the whole molecule, and didn't look for its reactions, whose products may lie much lower. Starts were put in contact, so a barrier may lie between the gas and a structure here.", "known_errors": "This sort of face wasn't checked against measurements. On others r²SCAN+rVV10 mostly bound small adsorbates too strongly, with mean errors of 23% for atoms, radicals and CO on bare metals, 31% for other molecules there and 41% on bare conducting compounds. Against the RPA on its own structures, on Cu, Ru, Mo and TiN, r²SCAN+rVV10 bound molecules more strongly by 0.42 eV on average (44%, in 38 cases), and atoms and radicals by 0.45 eV (12%, in 17). rev-vdW-DF2 did so by 21% and 13%. In 70 random cases, two searches that were at least as thorough as this one differed by over 0.05 eV in five (by up to 1.2 eV, or about 50%), and in a sixth only one of them found a minimum with the molecule whole. So a lower structure is missed in a few per cent or more. In 25 cases, 1.3 to 2 times the area moved the energy by 0.02 eV on average (1%), and 0.19 at most. On ten metallic faces two more held layers moved CO's and O's energies by 0.06 eV on average (2%), and by 0.13 at most.", "notes": ["The full, ordered layer is an idealised ending."], "adsorption_energy_eV": {"r²SCAN+rVV10": -0.48, "rev-vdW-DF2": -0.4, "vdW-DF2": -0.39}, "agreement": "The 3 functionals agree on the sign. They span 0.09 eV, or 19% of r²SCAN+rVV10's value.", "in_r²SCAN+rVV10": {"geometry": {"about": "A bond here is a distance within 0.4 Å of the sum of two covalent radii, or 0.3 Å with H.", "binding": "No atom of it is within bonding distance of the surface, and it has no ordinary hydrogen bond.", "pair_that_comes_nearest_to_a_bond_ang": {"adsorbate H to surface H": 1.97}, "height_of_its_lowest_N_over_the_outermost_N_ang": 2.92, "largest_move_in_the_slab_but_for_H_ang": {"Ti": 0.04}, "shortest_distance_to_its_periodic_images_ang": 6.65}, "parts_of_the_energy_eV": {"straining_the_slab": 0.04, "straining_the_adsorbate": 0.0, "joining_the_two_in_those_shapes": -0.52}, "rVV10's_term_within_the_whole_eV": -0.32, "bader_charges_e": {"net_on_the_adsorbate's_atoms": -0.01}, "dipole_of_the_free_adsorbate_debye": 1.21, "work_function_clean_and_covered_eV": [2.49, 2.66], "other_relaxed_structures": [{"binding": "No atom of it is within bonding distance of the surface. It accepts 1 hydrogen bond.", "energy_from_the_same_zero_eV": -0.46}, {"binding": "No atom of it is within bonding distance of the surface. It accepts 1 hydrogen bond.", "energy_from_the_same_zero_eV": -0.42}], "structure": {"about": "In Å, from the slab's nearest atom, with z along the outward normal.", "cell_ang": [[10.347, 0.0, 0.0], [-5.174, 8.961, 0.0], [0.0, 0.0, 31.0]], "adsorbate": ["C 0.07 -1.73 4.19", "C 0.47 -1.69 2.72", "C 1.31 -0.43 2.44", "C 1.29 -2.93 2.37", "N -0.76 -1.73 1.92", "H -0.53 -0.85 4.45", "H -0.53 -2.62 4.39", "H 0.95 -1.73 4.84", "H 2.21 -0.41 3.05", "H 1.60 -0.39 1.39", "H 0.73 0.47 2.67", "H 0.71 -3.83 2.57", "H 2.21 -2.97 2.96", "H 1.56 -2.93 1.31", "H -1.34 -0.93 2.15", "H -0.54 -1.65 0.93"], "nearest_atoms_of_the_slab": ["H 0.00 0.00 0.00", "H -0.08 -3.34 -0.01", "H 2.68 -1.67 0.01", "H -2.62 -1.74 0.01", "H 2.59 -4.68 0.01", "H 2.60 1.35 0.01", "N 0.00 -0.16 -1.00", "N 0.00 -3.16 -1.00", "N -2.59 -1.66 -1.00", "N 2.60 -1.66 -1.00", "N 2.59 -4.65 -1.00", "N 2.59 1.33 -1.01", "Ti 0.87 -1.66 -2.04", "H -2.60 1.33 0.02", "H 0.00 -6.15 0.01", "Ti -1.72 -0.17 -2.07", "Ti -1.72 -3.15 -2.09", "H 0.02 2.82 0.01", "H -2.58 -4.62 0.01", "H 5.17 -0.17 0.01", "H 5.18 -3.17 0.01", "Ti 0.88 -4.65 -2.08", "Ti 3.46 -3.16 -2.08"]}}, "as_the_other_functionals_relaxed_it": {"rev-vdW-DF2": {"lattice_longer_by_percent": 0.1, "distance_from_its_H_to_H_ang": 1.98}, "vdW-DF2": {"lattice_longer_by_percent": 2.5, "distance_from_its_H_to_H_ang": 2.08}}, "orbital_levels_from_the_vacuum_eV": {"about": "An empty level within 1.2 eV of the vacuum is left out.", "r²SCAN+rVV10": {"free_adsorbate": {"highest_filled": -5.71}}}, "runs_below": "They are those on the slab with its adsorbate, and any that ran out of memory. The references' had like inputs, and are left out with their warnings. The first steps were stopped after six on purpose, which the DFT code can call a failure.", "run_times": ["relaxations with a learned potential, and not DFT (136 atoms): 32 s on one shared H100.", "search for poses with the learned potential PET-MAD-S 1.6.0 and D3 (136 atoms): 1,199 s on 16 vCPUs (Intel Xeon).", "r²SCAN+rVV10 first steps from several poses in the DFT code, 3 runs (136 atoms): 723 to 1,273 s each on 8 vCPUs (AMD EPYC, Intel Xeon).", "r²SCAN+rVV10 relaxation, 4 runs (136 atoms): 117 to 537 s each on 8 vCPUs (AMD EPYC, Intel Xeon).", "run in the DFT code that needed more memory, 2 runs: 398 to 814 s each on 8 vCPUs (AMD EPYC, Intel Xeon).", "r²SCAN+rVV10 single point (136 atoms): 416 s on 16 vCPUs (AMD EPYC).", "r²SCAN+rVV10 single point, 3 runs (136 atoms): 933 to 943 s each on 8 vCPUs (Intel Xeon).", "rev-vdW-DF2 relaxation (136 atoms): 1,271 s on 8 vCPUs (Intel Xeon).", "rev-vdW-DF2 single point (136 atoms): 371 s on 8 vCPUs (Intel Xeon).", "vdW-DF2 relaxation (136 atoms): 1,459 s on 8 vCPUs (Intel Xeon).", "vdW-DF2 single point (136 atoms): 87 s on 16 vCPUs (AMD EPYC)."]}